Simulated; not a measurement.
{"formula": "Nb6CrGa", "space_group": "Pm-3", "property": "magnetic ground state among collinear orders", "method": {"name": "r²SCAN", "program": "dft", "known_error": "On metals of V to Ni other than oxides and halides in our tests, it told rightly whether a magnet has a net moment or is an antiferromagnet in 82 of 96, made strong magnets' net moments 14% too large on average, and gave moments to 13 of 22 that have no magnetic order. Its competing phases and elements may have used any of our builds. Put on one zero, their energies agreed within 0.13 meV per atom in nine of ten, but about one magnetic run in fifty ended in another state."}, "notes": ["The moments are spins alone, and a site's is that within a sphere whose radius is about 0.4 of its atom's shortest bond.", "Moments that are too large can reverse the polarisation's sign, as they do in iron.", "r²SCAN puts the magnetic metals Cr, Fe and Co too low in energy beside many of their compounds, so one that has been made can seem unstable, most of all where that element is among its competing phases.", "In our tests r²SCAN made most magnetic metals' net moments too large, a few by over half. A weak moment can be several times too large, and even a large one may not be real."], "caution": "Some of these results are doubtful; see the notes after them.", "values": {"magnetic_order": "ferromagnetic", "kind_of_order_is_decided_in_this_method": true, "net_moment_μB_per_formula_unit": 0.9, "magnetisation_T": 0.077, "site_moments_μB": {"Nb": -0.17, "Cr": 2.54}, "spin_polarisation_at_fermi_level_percent": -33, "list_of_orders": [{"order": "parallel spins", "energy_meV_per_magnetic_atom": 0}, {"order": "spins opposed in 1/6 of the Cr–Cr pairs at 5.16 Å", "energy_meV_per_magnetic_atom": 73}, {"order": "spins opposed in 1/3 of the Cr–Cr pairs at 5.16 Å", "energy_meV_per_magnetic_atom": 123}, {"order": "spins opposed in 2/3 of the Cr–Cr pairs at 5.16 Å", "energy_meV_per_magnetic_atom": 203}, {"order": "spins opposed in all of the Cr–Cr pairs at 5.16 Å", "energy_meV_per_magnetic_atom": 218}]}, "structure": {"cell": {"a": 5.158}, "sites": [["Nb", "6f", 0.2448, 0, 0.5], ["Cr", "1a", 0, 0, 0], ["Ga", "1b", 0.5, 0.5, 0.5]], "relaxed_in": "r²SCAN", "starting_structure": "a guess, made by putting other elements into a known structure and scaling its cell"}, "ground_state": {"method": "r²SCAN", "program": "dft", "energy_above_hull_meV_per_atom": 30}, "notes_on_the_results": {"notes": ["By their coarse meshes of k-points, the list's energies can be several meV off.", "The polarisation is averaged over about 0.1 eV, and is negative since it favours the minority spin.", "This is the lowest state found from six collinear starts. The list's distances and energies, per Cr, are from rougher runs with fewer k-points, on the structure relaxed from parallel spins. With the two compared states relaxed and with the full k-points, the best other state of short period (spins opposed in 1/3 of the pairs at 5.16 Å) lies 115 meV per Cr higher. An order that turns over less often, as with two layers up and two down, or unevenly, as with one spin in four, lies closer to parallel spins, at +73 meV per Cr in the rougher runs, but isn't counted as the best other state. The list leaves out the state without moments, which lies at +365."]}}